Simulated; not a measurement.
{"formula": "La8InBi5", "space_group": "I-4", "property": "plasma frequency and Fermi velocity", "method": {"name": "r²SCAN+rVV10", "program": "The DFT code and BoltzTraP2 26.3.1", "known_error": "In our tests on 28 metals, its plasma frequencies missed the measured ones by 13% in the median and were mostly too high, most of all in the magnets Fe and FeSn, at 1.7 and 2.6 times the measured."}, "notes": ["BoltzTraP2 interpolated the bands from 537 irreducible k-points. The sums over the Fermi surface are at 300 K, without spin–orbit coupling. The plasma frequency is Drude's, unscreened. All electrons are taken to have one mean free path λ, which isn't calculated. Correlations that make electrons heavier are left out.", "These are the figures of the magnetic order that is given, and can change much with that order."], "caution": "The crystal's structure or ground state is in some doubt; see the notes after the results.", "values": {"plasma_frequency_eV": 1.36, "rms_fermi_velocity_1e5_m_per_s": 1.79, "resistivity_times_mean_free_path_1e-16_ohm_m2": 51.0, "lowest_plasma_frequency_eV": 1.24, "highest_plasma_frequency_eV": 1.42, "resistivity_times_mean_free_path_along_best_axis_1e-16_ohm_m2": 47.2, "resistivity_times_mean_free_path_along_worst_axis_1e-16_ohm_m2": 60.9, "spin_polarisation_of_current_percent": 60}, "structure": {"cell": {"a": 9.833, "c": 9.887}, "sites": [["La", "8g", 0.0698, 0.3168, 0.9462], ["La", "8g", 0.0706, 0.1779, 0.3015], ["In", "2a", 0, 0, 0], ["Bi", "2c", 0, 0.5, 0.25], ["Bi", "8g", 0.1236, 0.25, 0.6238]], "relaxed_in": "r²SCAN+rVV10", "starting_structure": "a calculated one from the Alexandria database"}, "ground_state": {"method": "r²SCAN+rVV10", "program": "dft", "energy_above_hull_meV_per_atom": 20, "magnetic_order": "ferromagnetic"}, "notes_on_the_results": {"notes": ["The plasma frequency is 1.42 eV in the ab plane and 1.24 along c, with a root mean square of 1.36.", "The resistivity times λ is 47.2 × 10⁻¹⁶ Ω m² in the ab plane and 60.9 along c, with a harmonic mean of 51.0.", "The mean plasma frequency is 1.22 eV for the majority spin and 0.61 eV for the minority spin, which add in squares. In these sums the two spins have 0.61 and 0.15 states per eV and atom, with root-mean-square velocities of 1.79 and 1.80 × 10⁵ m/s. With one relaxation time, the current's spin polarisation is 60%, in favour of the majority spin.", "The remaining notes are on the crystal's structure and ground state.", "DFT often gives a metal weak moments that the real one lacks, so this one's may not be real."]}, "run_times": {"this_property": ["r²SCAN+rVV10 single point with band energies, 7 runs (14 atoms, 192 k-points, spin-polarised): from 67 s (bands at 32 k-points) to 4.5 min (bands at 537 k-points) on 16 vCPUs (AMD EPYC), summing to 22 min.", "BoltzTraP2, band interpolation and Boltzmann transport, 4 runs (14 atoms, 18 bands): from 2 s (32 irreducible k-points) to 7 s (537 irreducible k-points) on 4 vCPUs (AMD EPYC), summing to 16 s.", "Together these used 5.9 vCPU-hours."]}}